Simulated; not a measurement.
{"formula": "LaSi2", "space_group": "I4_1/amd", "property": "relaxed structure and ground state", "method": {"name": "BEEF-vdW", "program": "VASP 6.6.1", "in_general": "The crystal is relaxed with density functional theory in VASP, a plane-wave PAW code, using BEEF-vdW, a nonlocal van der Waals functional that was trained on molecules, solids and surfaces, with spin. DFT starts from a learned potential's guess (PET-MAD or PET-OMat) where that lies near the starting structure, and from the starting structure too where the guess goes far. A few collinear magnetic orders are tried wherever a moment survives, and the relaxation keeps the starting symmetry unless such an order lowers it. All this is at 0 K, for perfectly ordered crystals, without zero-point energy, spin–orbit coupling or a Hubbard U. VASP gives the energies, forces and stresses, and our own optimiser moves the atoms and the cell, with the stress corrected for the finite cutoff."}, "structure": {"origin_choice": 2, "cell": {"a": 4.339, "c": 13.812}, "sites": [["La", "4a", 0, 0.75, 0.125], ["Si", "8e", 0, 0.25, 0.2903]], "relaxed_in": "BEEF-vdW", "starting_structure": "a calculated one from the Materials Project", "before_relaxation": {"space_group": "I4_1/amd", "origin_choice": 2, "cell": {"a": 4.388, "c": 13.61}, "sites": [["La", "4a", 0, 0.75, 0.125], ["Si", "8e", 0, 0.25, 0.2892]]}}, "values": {"volume_Å3_per_atom": 21.67, "density_g_per_cm3": 4.98, "formation_energy_eV_per_atom": -0.635, "band_gap_eV": 0.0, "magnetic_order": "none"}, "notes_on_the_results": {"notes": ["Relaxed LaSi₂: space group I4_1/amd, 6 atoms in the primitive cell, 21.67 Å³ per atom, 4.98 g/cm³", "Neighbours: La has 12 Si (4 at 3.15 and 8 at 3.28 Å). Si has 3 Si (1 at 2.34 and 2 at 2.44 Å) and 6 La (2 at 3.15 and 4 at 3.28 Å).", "Formation energy: −0.635 eV per atom, from double hcp La (space group P6_3/mmc) and Si (space group Fd-3m).", "Magnetism: no moments. No lower state came from starting with parallel spins.", "Band gap (BEEF-vdW): none, so it is a metal. The density of states at the Fermi level, averaged over about 0.1 eV, is 0.54 per eV per atom."]}, "run_times": {"this_calculation": ["VASP, BEEF-vdW single point, 4 runs (6 atoms): from 24 s (36 k-points, spin-polarised, light settings) to 44 s (400 k-points) on 16 vCPUs (AMD EPYC), summing to 2.2 min.", "The learned potential PET-OMat, finite-difference Hessian to precondition DFT's relaxation, 2 runs (6 atoms): 9 s each on 4 vCPUs (AMD EPYC).", "VASP, BEEF-vdW relaxation, 2 runs (6 atoms): 2.2 min (400 k-points, 4 steps) and 2.7 min (147 k-points, 8 steps) on 16 vCPUs (AMD EPYC).", "VASP, BEEF-vdW single point with band energies (6 atoms, 400 k-points, bands at 87 k-points): 70 s on 16 vCPUs (Intel Xeon).", "Together these used 2.2 vCPU-hours."]}}